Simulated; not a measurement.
{"formula": "Zn4OS3", "space_group": "P-43m", "property": "Seebeck coefficient against doping and temperature", "of": {"carriers": "electrons"}, "method": {"name": "Boltzmann equation at a constant relaxation time, on HSE06's bands with spin–orbit coupling, as our own script fitted them to its levels and r²SCAN's", "program": "The DFT code and BoltzTraP2 26.3.1", "known_error": "In our only tests with gaps over 1 eV in r²SCAN, on three oxides and TiCoSb, whose gaps reach 2.2 eV, it fell short of all 14 measured coefficients, typically by a third."}, "notes": ["BoltzTraP2 interpolated the bands from 95 k-points that symmetry leaves distinct, and misses further points near the edges by about 3 meV.", "Each mass is that of one parabolic band with as many electrons and the same conductivity or Seebeck coefficient.", "While one sign of carrier conducts, the coefficient depends on how the relaxation time changes with energy, and not on its length. The second set of values has scattering in proportion to the density of states, which in doped crystals missed measurements by more, nearly always falling short, and sometimes had the wrong sign.", "Doping only moves the Fermi level in the static crystal's bands, which is crude at 10²¹ per cm³. Phonon drag and polarons are left out, and whether the crystal can be so doped or so heated isn't calculated.", "The remaining notes are on the crystal's structure and ground state.", "The gap of an oxide of Zn, Cd, In or tetravalent Sn in r²SCAN is often half the real one."], "caution": "Some of these results are doubtful; see the notes after them.", "values": {"net_doping_per_cm3": [1e+18, 1e+19, 1e+20, 1e+21], "seebeck_coefficient_microvolt_per_K": {"300 K": [-300, -126, -34, null], "600 K": [-391, -202, -67, null], "900 K": [-447, -254, -99, null]}, "seebeck_coefficient_with_scattering_by_density_of_states_microvolt_per_K": {"300 K": [-250, -88, -16, null], "600 K": [-338, -154, -33, null], "900 K": [-390, -199, -51, null]}, "conductivity_over_relaxation_time_1e18_per_ohm_m_s": {"300 K": [0.12, 1.2, 10, null], "600 K": [0.12, 1.1, 9.9, null], "900 K": [0.11, 1.1, 9.7, null]}, "fermi_level_above_the_conduction_band_bottom_eV": {"300 K": [-0.02, 0.07, 0.31, null], "600 K": [-0.1, 0.04, 0.31, null], "900 K": [-0.21, -0.01, 0.29, null]}, "conductivity_mass_in_electron_masses": {"300 K": [0.23, 0.24, 0.28, null], "600 K": [0.24, 0.25, 0.29, null], "900 K": [0.25, 0.26, 0.29, null]}, "seebeck_mass_in_electron_masses": {"300 K": [0.22, 0.22, 0.24, null], "600 K": [0.23, 0.23, 0.25, null], "900 K": [0.23, 0.23, 0.26, null]}, "highest_power_factor_over_relaxation_time_1e10_W_per_m_K2_s": {"300 K": 1.9, "600 K": 5.2, "900 K": 9.9}, "doping_at_that_power_factor_per_cm3": {"300 K": 9e+18, "600 K": 3e+19, "900 K": 2e+20}, "seebeck_coefficient_at_that_power_factor_microvolt_per_K": {"300 K": -136, "600 K": -135, "900 K": -69}, "with_a_coefficient_of_at_least_100_microvolt_per_K": {"highest_power_factor_over_relaxation_time_1e10_W_per_m_K2_s": {"900 K": 9.7}, "doping_at_that_power_factor_per_cm3": {"900 K": 6e+19}, "seebeck_coefficient_at_that_power_factor_microvolt_per_K": {"900 K": -128}}, "gap_of_these_bands_eV": 2.27}, "structure": {"cell": {"a": 5.178}, "sites": [["Zn", "4e", 0.2276, 0.2276, 0.2276], ["O", "1a", 0, 0, 0], ["S", "3c", 0, 0.5, 0.5]], "relaxed_in": "r²SCAN", "starting_structure": "a calculated one from the Open Quantum Materials Database"}, "ground_state": {"method": "r²SCAN", "program": "dft", "energy_above_hull_meV_per_atom": 79, "magnetic_order": "none"}, "notes_on_the_results": {"notes": ["The bands are r²SCAN's, corrected by a fit to HSE06's own levels at 40 k-points. Near the edges the fit misses a point that is left out of it by about 3 meV, on average.", "The bands have a gap of 2.27 eV, against a gap of 1.52 eV in r²SCAN with spin–orbit coupling.", "Within 0.3 eV of their bottom, the conduction bands have minima at Γ (one valley).", "A null Seebeck coefficient at one doping is where the Fermi level would lie over 0.5 eV beyond the gap, which wasn't calculated.", "The highest power factor is sought among the dopings of 10¹⁷ to 10²¹ per cm³ that give the coefficient the carriers' own sign, and leave the Fermi level within 0.5 eV of the gap. At 900 K it is still rising at one of those limits. At 900 K its coefficient is under 100 μV/K in size, so the carriers' own conduction of heat would leave a poor thermoelectric."]}, "run_times": {"this_property": ["r²SCAN+SOC single point with band energies, 4 runs (8 atoms, 5×5×5 k-mesh): from 11 s (bands at 8 k-points) to 15 s (bands at 22 k-points) on 4 vCPUs (AMD EPYC), summing to 52 s.", "r²SCAN+SOC single point with band energies (8 atoms, 5×5×5 k-mesh, bands at 66 k-points): 11 s on 16 vCPUs (AMD EPYC).", "Gaussian-process model of a hybrid's correction to the bands, 3 runs: 1 to 2 s each on 4 vCPUs (Intel Xeon), summing to 4 s.", "HSE06+SOC single point with band energies, 2 runs (8 atoms, 54 k-points, light settings): 72 s (bands at 18 k-points) and 85 s (bands at 14 k-points) on 16 vCPUs (AMD EPYC).", "BoltzTraP2, band interpolation and Boltzmann transport (8 atoms, 12 bands, 95 irreducible k-points): 6 s on 4 vCPUs (Intel Xeon).", "BoltzTraP2, band interpolation and search for valleys (8 atoms, 12 bands, 95 irreducible k-points): 3 s on 4 vCPUs (Intel Xeon).", "Together these used 49 vCPU-minutes."]}}